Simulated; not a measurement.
{"formula": "PtAlTeO6", "space_group": "P4_2nm", "property": "orbital make-up of the electronic states", "method": {"name": "r²SCAN, with Löwdin's projections of the states", "program": "our DFT code", "known_error": "In our tests on 61 crystals, our DFT code and VASP agreed within 0.05 eV on a centre and 1 point on a share nine times in ten, but another choice of orbitals often changes a share by 10 to 60% of itself, and typically moves a centre by 0.1 eV, or by 0.3 for an early metal's d and 0.7 for a metal's p."}, "notes": ["Our DFT code projects the states on free atoms' orbitals, made orthogonal by Löwdin's method, and our own script averages over energy, so counts and shares are approximate.", "A shell's centre is the mean energy of the middle 80% of its filled states, over all its element's atoms, and its marks are the means around their 10% and 90% points. Its count includes its share of the bonds, so a formally empty shell has one too.", "What a shell has below the lowest energy that is counted, as in the 2s bands of N, O and F, is left out, so its count can be short.", "Energies are from the Fermi level, and states are counted down to −12 eV, or −17 for Te 5s. A shell may have gaps between its marks, so its centre is a mean and needn't be a level. Weight in a distant band can pull a mark far out, and the centre too.", "Densities of states are of both spins, and are converged to about 5%, except beside narrow peaks and in dips. Those at the Fermi level are averaged over about 0.1 eV, so beside a steep edge they take in its tail.", "The rest of the states lies in shells that aren't named, such as most elements' outer s, or in no orbital, as between the atoms. Most metals' empty p shells aren't projected on, so their neighbours' counts and shares take in part of that weight.", "These states are calculated without spin–orbit coupling, which would split Pt 5d and Te 5p."], "structure": {"cell": {"a": 4.611, "c": 9.218}, "sites": [["Pt", "2a", 0, 0, 0], ["Al", "2a", 0, 0, 0.3334], ["Te", "2a", 0, 0, 0.6658], ["O", "4c", 0.187, 0.187, 0.1752], ["O", "4c", 0.1897, 0.1897, 0.4941], ["O", "4c", 0.2007, 0.2007, 0.8336]], "relaxed_in": "r²SCAN", "starting_structure": "a calculated one from the Alexandria database"}, "values": {"filled_shells": {"Pt 5d": {"electrons_per_atom": 7.6, "centre_eV": -5.21, "lower_mark_eV": -8.7, "upper_mark_eV": -2.2}, "Al 3p": {"electrons_per_atom": 0.6, "centre_eV": -6.77, "lower_mark_eV": -9.1, "upper_mark_eV": -3.6}, "Te 5s": {"electrons_per_atom": 1.2, "centre_eV": -10.69, "lower_mark_eV": -13.1, "upper_mark_eV": -0.4}, "Te 5p": {"electrons_per_atom": 1.5, "centre_eV": -8.08, "lower_mark_eV": -9.7, "upper_mark_eV": -4.9}, "O 2p": {"electrons_per_atom": 4.9, "centre_eV": -5.59, "lower_mark_eV": -8.7, "upper_mark_eV": -2.9}}, "states_at_the_fermi_level_per_eV_per_atom": 0.26, "mean_states_per_eV_per_atom_in_ranges_from_the_fermi_level": {"−1.5 to 0 eV": 0.074, "−0.3 to 0 eV": 0.22, "0 to 0.3 eV": 0.32, "0 to 1.5 eV": 0.31}, "shares_at_the_fermi_level_percent": {"O 2p": 47, "Te 5s": 20, "Pt 5d": 19, "Al 3p": 2, "Te 5p": 1, "the rest": 11}, "states_at_the_fermi_level_per_eV_per_atom_of_its_element": {"Pt 5d": 0.45, "Al 3p": 0.041, "Te 5s": 0.47, "Te 5p": 0.03, "O 2p": 0.18}}, "ground_state": {"method": "r²SCAN", "program": "our DFT code", "energy_above_hull_meV_per_atom": 127, "magnetic_order": "none"}, "notes_on_the_results": {"notes": ["Within 1.5 eV of the Fermi level the density of states, per eV and atom and averaged over about 0.1 eV, is highest (0.63) at +0.95 eV. It stays above half of that from +0.73 to +1.13 eV. Unaveraged, it is under 0.002, as in a gap or a very light band, from about −1.82 to −1.12 eV."]}, "run_times": {"this_property": ["Our DFT code, r²SCAN single point with density of states (18 atoms, 256 k-points, 1,372-point k-mesh for the density of states): 27 s on 16 vCPUs (AMD EPYC)."]}}